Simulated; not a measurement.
{"property": "core-level binding energies and their shifts (XPS)", "surface": "bare monoclinic HfO₂(001)", "species": "MoO2Cl2 (dichlorodioxomolybdenum), adsorbed whole. 1 of its O is bonded to 1 Hf of the surface; its Mo is bonded to 2 O of the surface; 1 of its Cl is bonded to 1 Hf of the surface. Within the slab 1 Hf–O bond opened and 1 Hf–O bond formed.", "structure_from": "r²SCAN+rVV10 in our DFT code relaxed it, after a search with a learned potential. It's the lowest structure found in which the adsorbate stays whole, but the search also met a lower product of a reaction. In that functional it lies at -3.91 eV from the clean slab and the free adsorbate.", "series": ["Core levels after adsorption of compounds of Mo on bare monoclinic HfO₂(001), changing the ligands", "Core levels after adsorption of MoO2Cl2 on bare HfO₂, changing its form and face", "Core levels after adsorption of MoO2Cl2 on monoclinic HfO₂(001), changing how the surface is ended"], "slab": "The slab was cut from the bulk crystal, with 4 trilayers, of which the lowest is held. Its back is bare and relaxed. Here its cell has 66 O, 32 Hf, Mo and 2 Cl in all, on 1.06 nm², which makes 0.95 of the added species per nm². The clean face is metastable, as a rearranged form of a slab of 96 atoms lies about 0.4 eV lower in r²SCAN+rVV10.", "definition": "A binding energy is the energy that takes one electron out of that atom's core shell, with the other electrons relaxed and the nuclei held, as in the main line of an X-ray photoelectron spectrum (XPS). It counts from the clean face's vacuum level, with the substrate's own lines held where they are on the clean face, as spectra are aligned in practice. A measured spectrum counts from the sample's Fermi level, and so lies several eV lower, so it's the distances between the lines here, the substrate's included, that compare with one. A shift is this line less the other, so that a positive one is a higher binding energy. Its initial-state part is the change in the depth of the shell's Kohn–Sham level without a hole, and its final-state part is the rest, which is negative where the hole is better screened. Satellites, multiplets and vibrations are left out.", "method": "Plane-wave PAW DFT in VASP 6.6.1, in r²SCAN, HSE06 and PBEsol, all on that one structure, with a cutoff of 450 eV, real-space projectors, Gaussian smearing of 0.05 eV, the Γ point, and the Coulomb kernel cut off across the vacuum. The PAW files are O, Hf_sv_GW, Mo_sv and Cl_GW. Each energy is the difference of two self-consistent total energies, with and without the hole (ΔSCF). The hole is spherical and has no spin, and the rest of the core is frozen. The runs have no spin. The electron leaves the slab. Our own classical correction turns the thin slab, with a hole in every cell, into a thick solid with one hole. It treats the hole as a charge in a layered dielectric (after Komsa and Pasquarello, Phys. Rev. Lett. 110, 095505, 2013), whose permittivity is the slab's own answer to a field in r²SCAN. With a hole the bands' fillings are held, with few or no empty bands, so VASP's warnings of too few bands and of their order are expected. The energy is minimised until a step gains under 3 meV, or for at most 16 steps (twice, if those still gain over 30), in PBEsol from the ground state's orbitals, and then in each other functional from the last one's. That aims at the state which grows out of the ground state, though where the hole pulls an empty level down, electrons can drift into it. Charges are Bader's, from critic2, and count the hole's own. They're only a rough guide to a shift, since a hole makes its atom's basin swell, and the border between two atoms of one element moves easily. So a species' gain of Bader electrons overstates what the hole draws from the slab, most of all where its atom is bonded to the surface. A bond here is a distance within about 0.4 Å of the sum of two covalent radii.", "scale": "", "known_errors": "Our lab check was on OH, water and small molecules on oxides, half of them on TiO₂. r²SCAN missed 14 measured shifts between two lines of one element in one sample by 0.30 eV on average, or 11% of their mean size (HSE06 by 0.31 eV and PBEsol by 0.29 eV), and by 1.1 at most, and had the right sign in 14 of the 14 of 0.2 eV or more. It missed 4 distances between lines of unlike elements by 0.34 eV on average, or 0.16% (HSE06 by 0.26 eV and PBEsol by 0.53 eV), and by 0.5 at most. That met our own marks. It had no case like this one, with such a species on this sort of substrate, so these values' errors may be larger. A transition metal's own line in a compound is less sure: r²SCAN missed 6 measured shifts of Ti, Cr, Fe and Co between gases by 0.45 eV on average, or 18% (HSE06 by 0.30 eV). The scale of Mo and Hf is set in a metallic crystal, and carries over to other materials less well. On such scales r²SCAN's binding energies of gases were off from measurements by -0.1 to +0.1 eV for Sn, -1.2 to -0.3 eV for Ti, -1.1 to -0.3 eV for Cr, +0.3 to +0.4 eV for Fe and +0.2 to +0.9 eV for Co (at most 0.3%), and no other element was tested. A distance between such a line and another element's has that error too, and shifts between like compounds should be surer. On the molecules by which we chose the PAW files, r²SCAN's shifts differed on average from those of all-electron PySCF, whose whole core relaxes, by 0.17 eV for Mo (3%; 4 molecules; 0.04 eV in the final-state part alone), 0.09 eV for Cl (3%; 7 molecules; 0.03 eV in the final-state part alone), 0.03 eV for O (2%; 8 molecules; 0.05 eV in the final-state part alone) and 0.04 eV for Hf (2%; 3 molecules; 0.25 eV in the final-state part alone). In tests on a few insulators and semiconductors, a line moved by 0.03 eV on average and 0.16 at most with the holes twice as far apart, at the same coverage (21 holes, in PBEsol); by 0.03 eV on average and 0.10 at most with a thicker slab (9 holes, in PBEsol); by 0.01 eV on average and 0.08 at most with a finer k-mesh (15 holes, in PBEsol); by 0.03 eV on average and 0.13 at most with a cutoff of 600 eV and exact projectors (9 holes, in r²SCAN). Between our thin slabs of one compound, the distance of the substrate's own lines from each other varies by up to about 0.4 eV (0.7 in SrTiO₃). No shift of a surface species from a free molecule was checked against measurements, and such a one also has the error of the face's vacuum level. The lines are for this coverage, and include the field of the species in the other cells. In three PBEsol tests outside metals, a quarter of the coverage moved a line by 0.14 to 0.37 eV, or 14 to 27% of the species' change to the vacuum level. A line also depends on its structure: bonds 0.02 Å shorter moved one molecule's Hf 4f by 0.22 eV.", "doubts_on_the_structure": ["It counts as whole, but has 1 Mo–Cl bond stretched by over 18%, and so has gone part of the way to a reaction."], "substrate": {"about": "Its own lines are of a hole on one atom near the clean slab's middle, which is only 5 Å under its outermost atoms, moved by their initial-state shifts to the mean of that element's atoms there.", "binding_energy_eV": {"Hf 4f7/2": {"r²SCAN": 22.11, "HSE06": 22.1, "PBEsol": 21.76}, "O 1s": {"r²SCAN": 536.05, "HSE06": 536.04, "PBEsol": 536.18}}, "standard_deviation_of_those_atoms'_levels_in_r²SCAN_eV": {"Hf": 0.02, "O": 0.19}, "electronic_permittivity_in_the_slab's_middle_in_r²SCAN": 4.2, "change_of_the_vacuum_level_from_the_clean_face's_in_r²SCAN_eV": 0.9}, "lines": [{"line": "Mo 3d5/2", "atom": "Mo1", "which_is": "Mo in MoO2Cl2, bonded to 2 O and 2 Cl, and to 2 O of the surface", "atoms_like_it_with_itself": 1, "bond_lengths_ang": {"O": [1.67, 1.82], "Cl": [2.28, 2.67], "surface O": [1.92, 2.19]}, "height_over_the_clean_face's_outermost_heavy_atom_ang": 1.5, "doubt": "Its energy was slow to settle, probably as electrons drifted into a level that the hole pulls down. So every functional's value may include some or all of that transfer, and a measured line may be split, or lie higher. The functionals differ by over 1 eV, which is far more than usual.", "binding_energy_eV": {"r²SCAN": 238.09, "HSE06": 238.87, "PBEsol": 237.56}, "shifts": [{"from": "free MoO2Cl2's Mo bonded to 2 O and 2 Cl", "eV": {"r²SCAN": -1.53, "HSE06": -1.4, "PBEsol": -1.58}, "initial-state_part_in_r²SCAN_eV": 0.24, "final-state_part_in_r²SCAN_eV": -1.77}], "in_r²SCAN": {"bader_charge_without_and_with_the_hole_e": [2.65, 2.34], "species'_gain_of_bader_electrons_with_the_hole": 0.48, "correction_for_the_hole's_images_already_included_eV": 3.25}}, {"line": "Cl 2p3/2", "atom": "Cl2", "which_is": "Cl in MoO2Cl2, bonded to Mo, and to Hf of the surface", "atoms_like_it_with_itself": 1, "bond_lengths_ang": {"Mo": [2.67], "surface Hf": [2.52]}, "height_over_the_clean_face's_outermost_heavy_atom_ang": 1.8, "binding_energy_eV": {"r²SCAN": 203.81, "HSE06": 203.85, "PBEsol": 203.89}, "shifts": [{"from": "free MoO2Cl2's Cl bonded to Mo", "eV": {"r²SCAN": -2.73, "HSE06": -2.73, "PBEsol": -2.67}, "initial-state_part_in_r²SCAN_eV": -1.48, "final-state_part_in_r²SCAN_eV": -1.25}], "in_r²SCAN": {"bader_charge_without_and_with_the_hole_e": [-0.61, 0.06], "species'_gain_of_bader_electrons_with_the_hole": 0.23, "correction_for_the_hole's_images_already_included_eV": 3.28}}, {"line": "O 1s", "atom": "O3", "which_is": "O in MoO2Cl2, bonded to Mo, and to Hf of the surface", "atoms_like_it_with_itself": 1, "bond_lengths_ang": {"Mo": [1.82], "surface Hf": [2.03]}, "height_over_the_clean_face's_outermost_heavy_atom_ang": 0.7, "binding_energy_eV": {"r²SCAN": 536.39, "HSE06": 536.38, "PBEsol": 536.47}, "shifts": [{"from": "the substrate's own line", "eV": {"r²SCAN": 0.34, "HSE06": 0.34, "PBEsol": 0.29}, "initial-state_part_in_r²SCAN_eV": 0.56, "final-state_part_in_r²SCAN_eV": -0.22}, {"from": "free MoO2Cl2's O bonded to Mo", "eV": {"r²SCAN": -2.01, "HSE06": -2.06, "PBEsol": -2.0}, "initial-state_part_in_r²SCAN_eV": -0.64, "final-state_part_in_r²SCAN_eV": -1.37}], "in_r²SCAN": {"bader_charge_without_and_with_the_hole_e": [-1.08, -0.69], "species'_gain_of_bader_electrons_with_the_hole": 0.32, "correction_for_the_hole's_images_already_included_eV": 3.2}}, {"line": "Cl 2p3/2", "atom": "Cl4", "which_is": "Cl in MoO2Cl2, bonded to Mo", "atoms_like_it_with_itself": 1, "bond_lengths_ang": {"Mo": [2.28]}, "height_over_the_clean_face's_outermost_heavy_atom_ang": 2.9, "binding_energy_eV": {"r²SCAN": 203.85, "HSE06": 203.89, "PBEsol": 203.92}, "shifts": [{"from": "free MoO2Cl2's Cl bonded to Mo", "eV": {"r²SCAN": -2.7, "HSE06": -2.7, "PBEsol": -2.65}, "initial-state_part_in_r²SCAN_eV": -1.24, "final-state_part_in_r²SCAN_eV": -1.46}], "in_r²SCAN": {"bader_charge_without_and_with_the_hole_e": [-0.44, 0.13], "species'_gain_of_bader_electrons_with_the_hole": 0.29, "correction_for_the_hole's_images_already_included_eV": 3.4}}, {"line": "O 1s", "atom": "O5", "which_is": "O in MoO2Cl2, bonded to Mo", "atoms_like_it_with_itself": 1, "bond_lengths_ang": {"Mo": [1.67]}, "height_over_the_clean_face's_outermost_heavy_atom_ang": 2.6, "binding_energy_eV": {"r²SCAN": 536.37, "HSE06": 536.48, "PBEsol": 536.43}, "shifts": [{"from": "the substrate's own line", "eV": {"r²SCAN": 0.32, "HSE06": 0.44, "PBEsol": 0.25}, "initial-state_part_in_r²SCAN_eV": 0.77, "final-state_part_in_r²SCAN_eV": -0.45}, {"from": "free MoO2Cl2's O bonded to Mo", "eV": {"r²SCAN": -2.02, "HSE06": -1.96, "PBEsol": -2.04}, "initial-state_part_in_r²SCAN_eV": -0.43, "final-state_part_in_r²SCAN_eV": -1.59}], "in_r²SCAN": {"bader_charge_without_and_with_the_hole_e": [-0.71, -0.48], "species'_gain_of_bader_electrons_with_the_hole": 0.36, "correction_for_the_hole's_images_already_included_eV": 3.28}}, {"line": "Hf 4f7/2", "atom": "Hf6", "which_is": "surface Hf bonded to 6 O, and to Cl of the species", "atoms_like_it_with_itself": 1, "bond_lengths_ang": {"O": [1.98, 2.06, 2.09, 2.12, 2.48, 2.72], "species Cl": [2.52]}, "height_over_the_clean_face's_outermost_heavy_atom_ang": -0.6, "binding_energy_eV": {"r²SCAN": 22.18, "HSE06": 22.19, "PBEsol": 21.82}, "shifts": [{"from": "the substrate's own line", "eV": {"r²SCAN": 0.07, "HSE06": 0.08, "PBEsol": 0.06}, "initial-state_part_in_r²SCAN_eV": -0.01, "final-state_part_in_r²SCAN_eV": 0.08}], "in_r²SCAN": {"bader_charge_without_and_with_the_hole_e": [2.61, 2.73], "correction_for_the_hole's_images_already_included_eV": 3.04}}, {"line": "O 1s", "atom": "O7", "which_is": "surface O bonded to 2 Hf, and to Mo of the species", "atoms_like_it_with_itself": 1, "bond_lengths_ang": {"Hf": [1.98, 2.09], "species Mo": [2.19]}, "height_over_the_clean_face's_outermost_heavy_atom_ang": 0.0, "binding_energy_eV": {"r²SCAN": 535.38, "HSE06": 535.4, "PBEsol": 535.54}, "shifts": [{"from": "the substrate's own line", "eV": {"r²SCAN": -0.67, "HSE06": -0.65, "PBEsol": -0.64}, "initial-state_part_in_r²SCAN_eV": -0.7, "final-state_part_in_r²SCAN_eV": 0.03}], "in_r²SCAN": {"bader_charge_without_and_with_the_hole_e": [-1.28, -0.79], "correction_for_the_hole's_images_already_included_eV": 3.07}}, {"line": "O 1s", "atom": "O8", "which_is": "surface O bonded to 2 Hf, and to Mo of the species", "atoms_like_it_with_itself": 1, "bond_lengths_ang": {"Hf": [2.04, 2.48], "species Mo": [1.92]}, "height_over_the_clean_face's_outermost_heavy_atom_ang": 0.1, "binding_energy_eV": {"r²SCAN": 535.92, "HSE06": 535.91, "PBEsol": 536.05}, "shifts": [{"from": "the substrate's own line", "eV": {"r²SCAN": -0.13, "HSE06": -0.13, "PBEsol": -0.14}, "initial-state_part_in_r²SCAN_eV": 0.09, "final-state_part_in_r²SCAN_eV": -0.22}], "in_r²SCAN": {"bader_charge_without_and_with_the_hole_e": [-1.19, -0.76], "correction_for_the_hole's_images_already_included_eV": 3.14}}, {"line": "Hf 4f7/2", "atom": "Hf9", "which_is": "surface Hf bonded to 4 O, and to O of the species", "atoms_like_it_with_itself": 1, "bond_lengths_ang": {"O": [1.91, 1.96, 2.07, 2.2], "species O": [2.03]}, "height_over_the_clean_face's_outermost_heavy_atom_ang": -0.8, "binding_energy_eV": {"r²SCAN": 21.98, "HSE06": 21.98, "PBEsol": 21.65}, "shifts": [{"from": "the substrate's own line", "eV": {"r²SCAN": -0.13, "HSE06": -0.12, "PBEsol": -0.1}, "initial-state_part_in_r²SCAN_eV": -0.3, "final-state_part_in_r²SCAN_eV": 0.17}], "in_r²SCAN": {"bader_charge_without_and_with_the_hole_e": [2.57, 2.72], "correction_for_the_hole's_images_already_included_eV": 3.01}}], "agreement_of_the_functionals": {"shifts_whose_sign_they_agree_on": 10, "shifts_whose_sign_they_disagree_on": 0, "other_shifts_within_0.1_eV_of_zero_in_one_or_more": 1, "their_mean_span": "0.07 eV, or 6% of the shifts' mean size"}, "clean_face's_top_atoms'_binding_energies_in_r²SCAN_eV": ["O bonded to 2 Hf, 0.3 Å deep: 535.15", "Hf bonded to 5 O, 0.9 Å deep: 22.14", "Hf bonded to 6 O, 1.1 Å deep: 21.97", "O bonded to 3 Hf, 1.7 Å deep: 536.33", "O bonded to 4 Hf, 2.0 Å deep: 536.36", "O bonded to 4 Hf, 2.6 Å deep: 536.13"], "structure": {"about": "In Å, with z along the outward normal. The atoms with lines are numbered, and the rest of the species and the slab's nearest atoms follow.", "cell_ang": [[10.179, 0.0, 0.0], [0.0, 10.368, 0.0], [0.0, 0.0, 23.0]], "atoms": ["Mo1 0.00 0.00 0.00", "Cl2 2.64 0.03 0.38", "O3 -1.62 -0.32 -0.76", "Cl4 0.12 -1.79 1.41", "O5 -0.31 1.18 1.14", "Hf6 2.52 -0.43 -2.10", "O7 0.80 -1.42 -1.46", "O8 0.76 1.14 -1.35", "Hf9 -2.94 0.08 -2.25", "O -4.15 1.28 -1.38", "O -1.59 1.22 -3.10", "Hf 0.49 -2.98 -2.64", "O 4.17 -1.49 -1.84", "Hf -0.07 2.47 -2.65", "O 3.47 1.17 -3.00", "O -3.33 -1.65 -3.31", "O 1.96 -1.74 -3.67", "O -3.94 0.90 -4.03", "O 1.13 0.89 -4.02", "O 1.38 -4.33 -1.48", "O -0.59 -1.90 -4.28", "Hf -5.20 2.45 -2.58", "O -1.17 3.79 -1.73", "O 1.54 3.50 -3.52", "Hf -2.37 1.97 -4.94", "Hf -4.59 -0.59 -5.32", "O -1.31 -3.90 -2.95", "Hf -4.88 -2.91 -2.64"]}, "run_times": ["the ground state of a slab in VASP, in PBEsol and then r²SCAN and then HSE06, with its answer to a field (101 atoms): 2,830 s on 16 vCPUs (AMD EPYC).", "a core hole of a slab in VASP, in PBEsol and then r²SCAN and then HSE06, 9 runs (101 atoms): 951 to 1,792 s each on 16 vCPUs (AMD EPYC, Intel Xeon)."]}